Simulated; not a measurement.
{"formula": "Ti3CoAl3Ge2", "space_group": "P-62m", "property": "relaxed structure and formation energy", "method": {"name": "r²SCAN", "program": "dft", "known_error": "On magnetic metals in our tests, it missed measured formation enthalpies by 0.08 eV per atom and volumes by 2% on average. Its competing phases and elements may have used any of our builds. Put on one zero, their energies agreed within 0.13 meV per atom in nine of ten, but about one magnetic run in fifty ended in another state."}, "notes": ["A learned potential took the relaxation's first steps, and DFT finished it. No distortion of lower symmetry was looked for, except any that an order of spins or orbitals brings, so the crystal may be unstable against one.", "The hull is built from a list of measured and predicted phases of these elements, in the same method. Most of those were relaxed by a learned potential and then loosely by DFT, which in a few left the potential's cell as it was.", "In our tests the cohesive energies of 22 transition metals missed by 0.4 eV per atom on average, and a compound carries its elements' errors in proportion.", "The states at the Fermi level are averaged over about 0.1 eV.", "Our list of phases has no other structure of this formula, so none was compared.", "r²SCAN puts the magnetic metals Cr, Fe and Co too low in energy beside many of their compounds, so one that has been made can seem unstable, most of all where that element is among its competing phases. In our tests, the formation energies of CoSb, Co₂P, Zr₂Co, HfCo₂, FeGe, FeSi and Cr₃Si lay about 0.1 to 0.2 eV per atom above measured ones, but those of Pt's alloys with Cr or Fe (CrPt₃, FePt, FePt₃ and Fe₃Pt) lay about as far below.", "r²SCAN can give a metal moments that are too large, or that the real one lacks, and can choose the wrong order."], "values": {"formation_energy_eV_per_atom": -0.528, "energy_above_hull_meV_per_atom": 70, "cohesive_energy_eV_per_atom": 4.67, "band_gap_eV": 0.0, "states_at_fermi_level_per_eV_per_atom": 0.5, "unenhanced_sommerfeld_coefficient_mJ_per_K2_per_mol_of_atoms": 1.18, "density_g_per_cm3": 5.25, "volume_Å3_per_atom": 15.06, "magnetic_order": "ferromagnetic", "kind_of_order_is_decided_in_this_method": true, "net_moment_μB_per_formula_unit": 2.01, "dimensions_of_bonding": 3, "is_polar": false, "nearest_neighbours_Å": {"Co–Al": 2.42, "Al–Ge": 2.53, "Ti–Co": 2.55}, "neighbours": {"Ti": "1 Co at 2.55 Å, 4 Ge at 2.73 Å, 6 Al (4 at 2.89 and 2 at 3.03 Å) and 4 Ti at 3.47 Å", "Co": "6 Al at 2.42 Å and 3 Ti at 2.55 Å", "Al": "2 Co at 2.42 Å, 2 Ge at 2.53 Å, 2 Al at 2.69 Å and 6 Ti (4 at 2.89 and 2 at 3.03 Å)", "Ge": "3 Al at 2.53 Å and 6 Ti at 2.73 Å"}, "shortest_distances_of_other_pairs_Å": {"Co–Co": 3.7, "Ge–Ge": 3.7}, "lowest_mixture_of_other_formulas": [{"formula": "Ti5Ge4", "space_group": "Pnma", "share_of_atoms": 0.5, "formation_energy_eV_per_atom": -0.737, "structure_is_from": "the Materials Project"}, {"formula": "TiAl3", "space_group": "I4/mmm", "share_of_atoms": 0.222, "formation_energy_eV_per_atom": -0.44}, {"formula": "CoAl", "space_group": "Pm-3m", "share_of_atoms": 0.148, "formation_energy_eV_per_atom": -0.537, "structure_is_from": "the Materials Project"}, {"formula": "Co2Al5", "space_group": "P6_3/mmc", "share_of_atoms": 0.13, "formation_energy_eV_per_atom": -0.408, "structure_is_from": "the Materials Project"}], "energy_above_that_mixture_meV_per_atom": 70}, "structure": {"cell": {"a": 6.502, "c": 3.701}, "sites": [["Ti", "3f", 0.3914, 0, 0], ["Co", "1a", 0, 0, 0], ["Al", "3g", 0.7608, 0, 0.5], ["Ge", "2d", "1/3", "2/3", 0.5]], "relaxed_in": "r²SCAN", "before_relaxation": {"source": "a calculated one from the Alexandria database", "space_group": "P-62m", "cell": {"a": 6.545, "c": 3.703}, "sites": [["Ti", "3f", 0.3916, 0, 0], ["Co", "1a", 0, 0, 0], ["Al", "3g", 0.7603, 0, 0.5], ["Ge", "2d", "1/3", "2/3", 0.5]]}}, "notes_on_the_results": {"notes": ["The formation energy is relative to ω-Ti (lower in r²SCAN than its usual form), ferromagnetic fcc Co (lower in r²SCAN than its usual form), fcc Al and diamond Ge."]}, "run_times": {"relaxation_and_ground_state": ["The learned potential PET-OMat, first guess at the structure, which DFT may not use (9 atoms): 8 s on 4 vCPUs (AMD EPYC).", "r²SCAN single point, 7 runs (9 atoms): from 11 s (96 k-points, spin-polarised) to 36 s (832 k-points, spin-polarised) on 4 vCPUs, summing to 2.4 min.", "r²SCAN single point, 8 runs (spin-polarised): from 11 s (18 atoms, 6×6×6 k-mesh, light settings) to 34 s (18 atoms, 416 k-points) on 16 vCPUs (AMD EPYC), summing to 2.4 min.", "r²SCAN relaxation, 2 runs (spin-polarised): 17 s (9 atoms, 360 k-points, 5 steps) and 23 s (18 atoms, 150 k-points, 4 steps) on 16 vCPUs.", "r²SCAN single point with band energies (9 atoms, 832 k-points, bands at 148 k-points, spin-polarised): 17 s on 16 vCPUs (AMD EPYC).", "Together these used 64 vCPU-minutes."]}}